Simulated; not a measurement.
{"material": "TiZn₃ on InGaP₂(001)", "family": "metallic compounds on III–V and II–VI semiconductors", "design": {"semiconductor": "InGaP2", "face": "(001)", "contact": "TiZn3"}, "name": "TiZn₃ on InGaP₂(001)", "semiconductor": "InGaP2", "semiconductor_face": "(001)", "contact": "TiZn3", "contact_structure": "relaxed from COD 1527931", "contact_space_group": "Pm-3m", "spin": "none, so any magnetic order is left out", "terminating_element": null, "segregated_element": null, "method": "Periodic cells of alternating semiconductor and contact, each with two interfaces and its own orientation of the contact, which takes the strain. The learned potential PET-MAD chose each cell's endings and arrangement. Our DFT code then relaxed all but the semiconductor's middle in r²SCAN (PAW, 480 eV). A barrier joins r²SCAN's Fermi level to the bulk's HSE06 band edges through the electrostatic potential in that middle, with spin–orbit coupling in the valence edge. It and the interface energy are means of the cell's two interfaces. The interface energy is against the bulk semiconductor and the strained contact, whose strain energy is the learned potential's, at the chemical potentials given, which are in the middle of any range that is left free, and against the pure element for any added atoms. That with no reservoir has each cell at the potentials that favour it least, of those that the two crystals allow with the difference between the two mixed elements held as given. A relaxation has settled once its forces are under 0.12 eV/Å and the next step promises under 0.03 eV, or once they are under 0.35 eV/Å and two steps have gained under 0.03 eV.", "check_against_measurements": {"summary": "This method failed its comparison with measurements on such contacts. Against 47 published barriers of cleanly laid contacts on III–V crystals, nearly all pure metals and two on an antimony-covered face, it was 0.30 eV off (root mean square), and 0.19 eV too low on average. The difference between two contacts on one crystal was 0.22 eV off, which is worse than the 0.17 eV of predicting none, though the difference between two semiconductors under one metal did beat that. These compounds, the ordered alloys and interface energies are unchecked. So these values are this method's, and aren't known to be a real contact's.", "properties": {}}, "notes": ["every interface is clean and at 0 K; the search lets the outer 3 to 4 Å of each crystal mix, which for a reactive metal can take up most or all of the contact, as that may be only 11 Å thick", "the search is short and can miss the lowest arrangement, and the barriers have no image lowering or band bending", "the k-mesh is shifted to leave out the zone's centre, so states at a band's very edge aren't sampled; a negative barrier means that the Fermi level lies in the band, and its size is rough", "VASP supplied the band edges' small steps from the k-mesh to the true extrema, and the spin–orbit shift", "the two mixed elements' chemical potentials differ as the energies of formation of InP and GaP do, or as nearly as the contact allows", "InGaP₂ is an ordered crystal, which stands for the alloy with equal parts"], "caution": "Some of these results are doubtful; see the notes after them.", "electron_barrier_eV": 0.7, "hole_barrier_eV": 1.03, "hse06_band_gap_eV": 1.73, "interface_energy_J_per_m2": 0.36, "interface_energy_with_no_reservoir_J_per_m2": 0.73, "values_are": "means over the cells", "cells_without_a_result": 0, "barrier_standard_error_eV": 0.07, "barrier_standard_error_is": "from the 0.14 eV by which such a contact's cells usually scatter", "chemical_potentials_against_the_elements_eV": {"In": -0.35, "Ga": -0.64, "P": -0.35, "Ti": -0.45, "Zn": -0.15}, "cells": [{"contact_face": "(100)", "contact_strains_percent": [3.2, 3.2], "area_angstrom2": 64.1, "formula": "Ga16In16P38Ti16Zn38", "electron_barrier_eV": 0.72, "hole_barrier_eV": 1.02, "interface_energy_J_per_m2": 0.07, "rough_electron_barriers_at_the_semiconductors_upper_and_lower_faces_from_the_field_in_its_middle_eV": [0.94, 0.5], "k_mesh": [4, 4, 1], "largest_force_eV_per_angstrom": 0.035, "relaxation_settled": true, "thickest_mixed_layer_angstrom": 0.4, "contact_atoms": 54, "contact_atoms_over_3.6_angstrom_from_the_semiconductors": 29, "structure_from_the_learned_potential": {"lattice_angstrom": [[8.004, 0.0, 0.0], [0.0, 8.004, 0.0], [2.019, -1.969, 37.645]], "species": ["Zn", "Zn", "Zn", "Zn", "Zn", "Zn", "Zn", "Zn", "Zn", "Zn", "Zn", "Zn", "Ti", "Ti", "Ti", "Ti", "P", "P", "P", "P", "In", "In", "In", "In", "P", "P", "P", "P", "Ga", "Ga", "Ga", "Ga", "P", "P", "P", "P", "In", "In", "In", "In", "P", "P", "P", "P", "Ga", "Ga", "Ga", "Ga", "P", "P", "P", "P", "In", "In", "In", "In", "P", "P", "P", "P", "Ga", "Ga", "Ga", "Ga", "P", "P", "P", "P", "In", "In", "In", "In", "P", "P", "P", "P", "Ga", "Ga", "Ga", "Ga", "P", "P", "P", "P", "P", "Ti", "Ti", "Ti", "Ti", "Zn", "Zn", "P", "Zn", "Zn", "Zn", "Zn", "Zn", "Zn", "Zn", "Zn", "Ti", "Zn", "Ti", "Zn", "Ti", "Zn", "Ti", "Zn", "Zn", "Zn", "Zn", "Zn", "Zn", "Zn", "Zn", "Zn", "Ti", "Zn", "Ti", "Zn", "Ti", "Zn", "Ti", "Zn"], "cartesian_positions_angstrom": [[5.986, 4.003, -15.109], [5.986, 0.004, -15.108], [1.984, 4.004, -15.112], [1.984, 0.004, -15.107], [7.991, 6.004, -14.975], [3.989, 6.004, -14.975], [7.992, 2.002, -14.975], [3.989, 2.002, -14.975], [5.991, 6.006, -13.297], [5.991, 2.004, -13.296], [1.989, 2.004, -13.296], [1.989, 6.006, -13.297], [3.99, 4.003, -13.101], [7.992, 0.001, -13.098], [7.992, 4.003, -13.101], [3.99, 0.001, -13.098], [1.987, 4.002, -11.576], [5.989, 4.002, -11.575], [5.989, 8.004, -11.574], [1.987, 8.004, -11.574], [6.006, 6.003, -9.892], [2.005, 2.002, -9.892], [6.006, 2.002, -9.892], [2.005, 6.004, -9.892], [0.002, 2.006, -8.335], [0.002, 6.008, -8.334], [4.004, 6.008, -8.334], [4.004, 2.006, -8.335], [0.003, 0.006, -7.024], [0.003, 4.008, -7.023], [4.005, 8.01, -7.024], [4.005, 4.008, -7.023], [6.006, 0.0, -5.723], [6.006, 4.002, -5.723], [2.004, 8.004, -5.723], [2.004, 4.002, -5.723], [6.003, 6.003, -4.164], [6.003, 2.001, -4.164], [2.001, 6.003, -4.164], [2.001, 2.001, -4.164], [8.004, 6.003, -2.616], [0.0, 2.001, -2.616], [4.002, 6.003, -2.616], [4.002, 2.001, -2.616], [0.0, 0.0, -1.308], [0.0, 4.002, -1.308], [4.002, 8.004, -1.308], [4.002, 4.002, -1.308], [6.003, 0.0, 0.0], [6.003, 4.002, 0.0], [2.001, 8.004, 0.0], [2.001, 4.002, 0.0], [6.003, 6.003, 1.549], [6.003, 2.001, 1.549], [2.001, 6.003, 1.549], [2.001, 2.001, 1.549], [8.004, 6.003, 3.098], [0.0, 2.001, 3.098], [4.002, 6.003, 3.098], [4.002, 2.001, 3.098], [0.0, 0.0, 4.406], [0.0, 4.002, 4.406], [4.002, 8.004, 4.406], [4.002, 4.002, 4.406], [6.004, 0.005, 5.689], [6.009, 3.984, 5.724], [2.001, 8.009, 5.689], [1.996, 3.985, 5.724], [6.007, 6.019, 7.24], [1.992, 6.019, 7.241], [1.996, 1.972, 7.29], [6.004, 1.972, 7.291], [4.0, 6.03, 8.766], [-0.003, 6.048, 8.798], [4.001, 1.957, 8.838], [-0.001, 1.913, 8.857], [0.001, 4.003, 9.983], [4.003, 4.027, 10.04], [4.002, 7.956, 10.186], [-0.002, 7.946, 10.29], [1.961, 4.057, 11.332], [6.043, 4.06, 11.33], [2.082, 7.963, 11.667], [5.919, 7.965, 11.668], [-0.001, 1.86, 12.965], [2.268, 2.226, 13.048], [5.734, 2.227, 13.046], [2.267, 5.821, 13.065], [5.732, 5.822, 13.065], [8.0, 4.253, 13.228], [4.0, 0.01, 13.385], [4.0, 4.081, 13.441], [-0.003, 6.065, 14.946], [1.952, 0.009, 15.118], [6.049, 0.01, 15.119], [4.0, 6.099, 15.22], [4.001, 1.931, 15.222], [2.027, 4.028, 15.218], [5.979, 4.028, 15.218], [8.002, 2.031, 15.264], [6.036, 6.048, 17.002], [-0.002, 0.016, 16.972], [6.001, 2.019, 17.04], [-0.001, 4.064, 16.978], [1.966, 6.049, 17.0], [4.001, 0.02, 17.066], [2.001, 2.018, 17.04], [4.0, 4.037, 17.038], [6.016, 0.026, 18.883], [-0.001, 6.039, 18.872], [6.011, 4.042, 18.882], [-0.001, 2.044, 18.881], [1.992, 0.026, 18.883], [4.0, 6.03, 18.872], [1.996, 4.042, 18.882], [4.0, 2.039, 18.894], [6.004, 6.036, 20.74], [0.0, 0.033, 20.743], [6.006, 2.034, 20.736], [0.0, 4.038, 20.748], [2.001, 6.036, 20.74], [4.002, 0.03, 20.741], [1.999, 2.034, 20.736], [4.002, 4.038, 20.745]]}, "structure_relaxed_in_r2scan": {"lattice_angstrom": [[8.004, 0.0, 0.0], [0.0, 8.004, 0.0], [2.014, -1.967, 37.661]], "species": ["Zn", "Zn", "Zn", "Zn", "Zn", "Zn", "Zn", "Zn", "Zn", "Zn", "Zn", "Zn", "Ti", "Ti", "Ti", "Ti", "P", "P", "P", "P", "In", "In", "In", "In", "P", "P", "P", "P", "Ga", "Ga", "Ga", "Ga", "P", "P", "P", "P", "In", "In", "In", "In", "P", "P", "P", "P", "Ga", "Ga", "Ga", "Ga", "P", "P", "P", "P", "In", "In", "In", "In", "P", "P", "P", "P", "Ga", "Ga", "Ga", "Ga", "P", "P", "P", "P", "In", "In", "In", "In", "P", "P", "P", "P", "Ga", "Ga", "Ga", "Ga", "P", "P", "P", "P", "P", "Ti", "Ti", "Ti", "Ti", "Zn", "Zn", "P", "Zn", "Zn", "Zn", "Zn", "Zn", "Zn", "Zn", "Zn", "Ti", "Zn", "Ti", "Zn", "Ti", "Zn", "Ti", "Zn", "Zn", "Zn", "Zn", "Zn", "Zn", "Zn", "Zn", "Zn", "Ti", "Zn", "Ti", "Zn", "Ti", "Zn", "Ti", "Zn"], "cartesian_positions_angstrom": [[5.989, 4.009, -15.109], [5.989, 0.001, -15.115], [1.987, 4.007, -15.111], [1.987, 0.0, -15.101], [7.991, 6.008, -15.0], [3.986, 6.008, -15.0], [7.988, 2.004, -15.001], [3.99, 2.004, -15.001], [5.989, 6.006, -13.34], [5.989, 2.003, -13.342], [1.987, 2.003, -13.347], [1.987, 6.006, -13.342], [3.99, 4.005, -13.088], [7.992, 0.006, -13.086], [7.991, 4.004, -13.088], [3.989, 0.005, -13.086], [1.99, 4.004, -11.579], [5.992, 4.005, -11.58], [5.992, 8.008, -11.579], [1.99, 8.01, -11.576], [6.001, 6.005, -9.9], [1.999, 2.004, -9.897], [6.001, 2.004, -9.899], [1.999, 6.006, -9.9], [-0.003, 2.005, -8.338], [-0.003, 6.006, -8.34], [4.0, 6.006, -8.34], [4.0, 2.005, -8.338], [-0.001, 0.003, -7.028], [-0.001, 4.005, -7.027], [4.001, 8.007, -7.028], [4.001, 4.005, -7.027], [6.002, 0.0, -5.72], [6.002, 4.002, -5.72], [2.0, 8.004, -5.72], [2.0, 4.003, -5.72], [6.003, 6.003, -4.164], [6.003, 2.001, -4.164], [2.001, 6.003, -4.164], [2.001, 2.001, -4.164], [8.004, 6.003, -2.616], [0.0, 2.001, -2.616], [4.002, 6.003, -2.616], [4.002, 2.001, -2.616], [0.0, 0.0, -1.308], [0.0, 4.002, -1.308], [4.002, 8.004, -1.308], [4.002, 4.002, -1.308], [6.003, 0.0, 0.0], [6.003, 4.002, 0.0], [2.001, 8.004, 0.0], [2.001, 4.002, 0.0], [6.003, 6.003, 1.549], [6.003, 2.001, 1.549], [2.001, 6.003, 1.549], [2.001, 2.001, 1.549], [8.004, 6.003, 3.098], [0.0, 2.001, 3.098], [4.002, 6.003, 3.098], [4.002, 2.001, 3.098], [0.0, 0.0, 4.406], [0.0, 4.002, 4.406], [4.002, 8.004, 4.406], [4.002, 4.002, 4.406], [6.005, 0.006, 5.694], [6.01, 3.984, 5.732], [1.998, 8.01, 5.694], [1.994, 3.984, 5.732], [6.016, 6.02, 7.246], [1.986, 6.02, 7.246], [1.989, 1.967, 7.296], [6.014, 1.967, 7.296], [4.001, 6.02, 8.757], [-0.002, 6.049, 8.809], [4.001, 1.952, 8.828], [-0.001, 1.918, 8.874], [-0.002, 4.009, 10.019], [4.0, 4.018, 10.046], [4.001, 7.95, 10.169], [-0.002, 7.944, 10.311], [1.971, 4.071, 11.336], [6.03, 4.072, 11.336], [2.109, 7.957, 11.676], [5.892, 7.956, 11.676], [-0.002, 1.852, 12.92], [2.26, 2.255, 13.039], [5.741, 2.256, 13.039], [2.288, 5.798, 13.078], [5.711, 5.798, 13.079], [8.002, 4.227, 13.353], [4.0, 0.028, 13.418], [4.0, 4.047, 13.419], [-0.002, 6.113, 14.975], [1.956, 0.035, 15.155], [6.044, 0.035, 15.154], [4.0, 6.089, 15.237], [4.0, 1.967, 15.23], [2.027, 4.029, 15.222], [5.973, 4.029, 15.222], [8.003, 2.015, 15.239], [6.041, 6.06, 16.986], [-0.002, 0.035, 16.959], [6.003, 2.027, 17.034], [-0.002, 4.057, 16.957], [1.959, 6.06, 16.986], [4.0, 0.036, 17.035], [1.998, 2.027, 17.034], [4.0, 4.048, 17.042], [6.009, 0.028, 18.883], [-0.001, 6.047, 18.878], [6.016, 4.048, 18.884], [-0.001, 2.041, 18.876], [1.992, 0.028, 18.883], [4.001, 6.028, 18.857], [1.986, 4.048, 18.884], [4.001, 2.043, 18.894], [5.992, 6.039, 20.761], [-0.001, 0.036, 20.754], [6.003, 2.039, 20.76], [-0.001, 4.044, 20.75], [2.01, 6.039, 20.761], [4.001, 0.031, 20.753], [1.998, 2.039, 20.76], [4.001, 4.043, 20.758]]}}, {"contact_face": "(110)", "contact_strains_percent": [3.2, -2.7], "area_angstrom2": 64.1, "formula": "Ga16In17P36Ti16Zn37", "electron_barrier_eV": 0.82, "hole_barrier_eV": 0.91, "interface_energy_J_per_m2": 0.45, "rough_electron_barriers_at_the_semiconductors_upper_and_lower_faces_from_the_field_in_its_middle_eV": [0.69, 0.95], "k_mesh": [6, 2, 1], "largest_force_eV_per_angstrom": 0.062, "relaxation_settled": true, "thickest_mixed_layer_angstrom": 1.6, "contact_atoms": 53, "contact_atoms_over_3.6_angstrom_from_the_semiconductors": 29, "structure_from_the_learned_potential": {"lattice_angstrom": [[4.002, 4.002, 0.0], [-8.004, 8.004, 0.0], [-1.405, 5.303, 36.85]], "species": ["Ti", "Zn", "Zn", "Zn", "Ti", "Ti", "Zn", "Zn", "Zn", "Zn", "Zn", "Zn", "P", "Ti", "Zn", "Zn", "Ti", "Ti", "P", "P", "P", "In", "In", "In", "In", "P", "P", "P", "P", "Ga", "Ga", "Ga", "Ga", "P", "P", "P", "P", "In", "In", "In", "In", "P", "P", "P", "P", "Ga", "Ga", "Ga", "Ga", "P", "P", "P", "P", "In", "In", "In", "In", "P", "P", "P", "P", "Ga", "Ga", "Ga", "Ga", "P", "P", "P", "P", "In", "In", "In", "In", "P", "P", "P", "P", "Ga", "Ga", "Ga", "P", "Ti", "Ga", "P", "P", "P", "In", "Ti", "Ti", "Ti", "Zn", "Zn", "Zn", "Zn", "Zn", "Zn", "Zn", "Zn", "Zn", "Zn", "Ti", "Ti", "Zn", "Ti", "Zn", "Zn", "Zn", "Zn", "Zn", "Zn", "Zn", "Zn", "Zn", "Ti", "Ti", "Ti", "Zn", "Zn", "Zn", "Zn", "Zn", "Zn"], "cartesian_positions_angstrom": [[-4.05, 4.425, -15.61], [-2.015, 6.405, -15.624], [0.631, 3.795, -15.462], [-4.71, 9.158, -15.456], [-6.72, 7.132, -15.436], [-1.374, 1.781, -15.438], [-1.718, 4.168, -14.327], [-2.398, 8.665, -14.34], [0.24, 6.2, -14.208], [-4.278, 6.614, -14.2], [2.958, 3.508, -14.006], [0.836, 1.498, -13.895], [-6.377, 7.214, -13.083], [-2.044, 6.434, -12.801], [-1.582, 1.92, -12.799], [-4.048, 4.403, -12.773], [0.385, 4.102, -12.619], [-4.534, 8.762, -12.602], [2.011, 2.538, -12.001], [-1.794, 4.4, -11.495], [-2.263, 8.33, -11.355], [1.932, 5.848, -10.167], [-6.005, 6.428, -9.824], [-2.017, 6.274, -9.701], [-5.961, 9.299, -9.71], [-0.082, 1.959, -8.469], [0.092, 6.055, -8.371], [-4.004, 10.014, -8.278], [-4.032, 6.012, -8.253], [0.054, 8.003, -6.991], [-3.98, 8.02, -6.959], [-0.079, 0.029, -7.024], [0.003, 3.985, -7.122], [-1.964, 7.997, -5.698], [-6.038, 8.013, -5.72], [1.949, 4.0, -5.725], [-1.947, 4.002, -5.726], [-2.001, 6.003, -4.164], [-6.003, 6.003, -4.164], [2.001, 2.001, -4.164], [2.001, 6.003, -4.164], [0.0, 6.003, -2.616], [-4.002, 6.003, -2.616], [-4.002, 10.005, -2.616], [0.0, 2.001, -2.616], [0.0, 8.004, -1.308], [-4.002, 8.004, -1.308], [0.0, 0.0, -1.308], [0.0, 4.002, -1.308], [-2.001, 8.004, 0.0], [-6.003, 8.004, 0.0], [2.001, 4.002, 0.0], [-2.001, 4.002, 0.0], [-2.001, 6.003, 1.549], [-6.003, 6.003, 1.549], [2.001, 2.001, 1.549], [2.001, 6.003, 1.549], [0.0, 6.003, 3.098], [-4.002, 6.003, 3.098], [-4.002, 10.005, 3.098], [0.0, 2.001, 3.098], [0.0, 8.004, 4.406], [-4.002, 8.004, 4.406], [0.0, 0.0, 4.406], [0.0, 4.002, 4.406], [-2.004, 8.005, 5.665], [-6.025, 8.035, 5.71], [2.004, 4.003, 5.755], [-1.973, 3.954, 5.747], [-2.137, 9.999, 7.185], [-1.898, 6.022, 7.196], [1.939, 2.002, 7.315], [-1.903, 1.971, 7.372], [-4.03, 6.099, 8.539], [0.042, 6.052, 8.842], [-4.062, 9.892, 8.854], [0.058, 1.812, 9.002], [-3.953, 4.226, 9.837], [-4.03, 7.869, 10.059], [-3.932, 11.762, 10.256], [-1.924, 7.722, 11.099], [-0.404, 5.665, 11.222], [0.185, 2.483, 11.346], [1.903, 4.496, 11.583], [-2.559, 4.505, 11.745], [-5.516, 7.126, 11.814], [-5.392, 9.774, 12.763], [-7.611, 7.956, 12.844], [-4.777, 4.939, 12.838], [-2.056, 2.43, 13.026], [-2.781, 6.957, 13.166], [0.07, 4.291, 13.41], [-0.419, 6.688, 14.404], [-5.126, 7.361, 14.396], [-3.072, 9.434, 14.395], [-2.463, 4.709, 14.541], [0.181, 2.06, 14.574], [2.302, 4.201, 14.669], [-7.392, 7.724, 15.76], [-4.79, 5.068, 15.775], [-5.431, 9.748, 15.773], [-2.78, 7.088, 15.792], [-2.17, 2.458, 15.891], [-0.123, 4.407, 15.946], [2.217, 4.063, 17.287], [-0.471, 6.767, 17.218], [-3.104, 9.412, 17.149], [0.218, 2.052, 17.215], [-2.468, 4.776, 17.251], [-5.096, 7.409, 17.179], [-0.133, 4.437, 18.646], [-2.765, 7.067, 18.592], [-5.439, 9.737, 18.52], [-2.145, 2.439, 18.609], [-4.782, 5.075, 18.577], [-7.426, 7.724, 18.548], [0.222, 2.088, 19.886], [-2.479, 4.762, 20.019], [-5.086, 7.392, 19.931], [2.227, 4.108, 19.982], [-0.439, 6.785, 20.062], [-3.116, 9.373, 19.874]]}, "structure_relaxed_in_r2scan": {"lattice_angstrom": [[4.002, 4.002, 0.0], [-8.004, 8.004, 0.0], [-1.42, 5.293, 36.819]], "species": ["Ti", "Zn", "Zn", "Zn", "Ti", "Ti", "Zn", "Zn", "Zn", "Zn", "Zn", "Zn", "P", "Ti", "Zn", "Zn", "Ti", "Ti", "P", "P", "P", "In", "In", "In", "In", "P", "P", "P", "P", "Ga", "Ga", "Ga", "Ga", "P", "P", "P", "P", "In", "In", "In", "In", "P", "P", "P", "P", "Ga", "Ga", "Ga", "Ga", "P", "P", "P", "P", "In", "In", "In", "In", "P", "P", "P", "P", "Ga", "Ga", "Ga", "Ga", "P", "P", "P", "P", "In", "In", "In", "In", "P", "P", "P", "P", "Ga", "Ga", "Ga", "P", "Ti", "Ga", "P", "P", "P", "In", "Ti", "Ti", "Ti", "Zn", "Zn", "Zn", "Zn", "Zn", "Zn", "Zn", "Zn", "Zn", "Zn", "Ti", "Ti", "Zn", "Ti", "Zn", "Zn", "Zn", "Zn", "Zn", "Zn", "Zn", "Zn", "Zn", "Ti", "Ti", "Ti", "Zn", "Zn", "Zn", "Zn", "Zn", "Zn"], "cartesian_positions_angstrom": [[-4.038, 4.422, -15.608], [-2.013, 6.415, -15.608], [0.654, 3.788, -15.468], [-4.711, 9.171, -15.481], [-6.726, 7.121, -15.41], [-1.341, 1.793, -15.42], [-1.681, 4.196, -14.332], [-2.387, 8.656, -14.355], [0.264, 6.207, -14.196], [-4.281, 6.609, -14.192], [2.949, 3.49, -14.023], [0.879, 1.469, -13.896], [-6.351, 7.203, -13.069], [-2.025, 6.463, -12.807], [-1.573, 1.95, -12.795], [-4.032, 4.399, -12.785], [0.438, 4.102, -12.618], [-4.524, 8.735, -12.627], [2.051, 2.524, -11.994], [-1.801, 4.392, -11.529], [-2.267, 8.352, -11.36], [1.877, 5.778, -10.183], [-6.008, 6.451, -9.81], [-2.023, 6.262, -9.722], [-5.995, 9.314, -9.701], [-0.118, 1.959, -8.461], [0.07, 6.049, -8.36], [-4.014, 10.008, -8.275], [-4.028, 6.011, -8.253], [0.047, 7.998, -6.995], [-3.983, 8.023, -6.959], [-0.088, 0.026, -7.025], [-0.014, 3.976, -7.119], [-1.967, 8.0, -5.695], [-6.044, 8.014, -5.717], [1.941, 4.0, -5.719], [-1.961, 4.002, -5.72], [-2.001, 6.003, -4.164], [-6.003, 6.003, -4.164], [2.001, 2.001, -4.164], [2.001, 6.003, -4.164], [0.0, 6.003, -2.616], [-4.002, 6.003, -2.616], [-4.002, 10.005, -2.616], [0.0, 2.001, -2.616], [0.0, 8.004, -1.308], [-4.002, 8.004, -1.308], [0.0, 0.0, -1.308], [0.0, 4.002, -1.308], [-2.001, 8.004, 0.0], [-6.003, 8.004, 0.0], [2.001, 4.002, 0.0], [-2.001, 4.002, 0.0], [-2.001, 6.003, 1.549], [-6.003, 6.003, 1.549], [2.001, 2.001, 1.549], [2.001, 6.003, 1.549], [0.0, 6.003, 3.098], [-4.002, 6.003, 3.098], [-4.002, 10.005, 3.098], [0.0, 2.001, 3.098], [0.0, 8.004, 4.406], [-4.002, 8.004, 4.406], [0.0, 0.0, 4.406], [0.0, 4.002, 4.406], [-2.001, 8.004, 5.664], [-6.027, 8.041, 5.713], [2.002, 4.006, 5.756], [-1.974, 3.957, 5.74], [-2.122, 10.0, 7.181], [-1.89, 6.019, 7.198], [1.931, 2.009, 7.331], [-1.885, 1.979, 7.377], [-4.016, 6.089, 8.541], [0.051, 6.06, 8.84], [-4.043, 9.893, 8.84], [0.055, 1.822, 9.029], [-3.951, 4.22, 9.842], [-4.034, 7.871, 10.042], [-3.932, 11.767, 10.246], [-1.927, 7.714, 11.1], [-0.46, 5.698, 11.22], [0.242, 2.476, 11.407], [1.948, 4.469, 11.596], [-2.55, 4.508, 11.762], [-5.491, 7.141, 11.793], [-5.359, 9.748, 12.788], [-7.585, 7.934, 12.874], [-4.796, 4.961, 12.84], [-2.084, 2.426, 12.999], [-2.832, 6.987, 13.185], [0.024, 4.316, 13.382], [-0.44, 6.707, 14.402], [-5.162, 7.337, 14.416], [-3.052, 9.449, 14.415], [-2.466, 4.713, 14.544], [0.208, 2.082, 14.576], [2.281, 4.179, 14.629], [-7.426, 7.746, 15.776], [-4.771, 5.046, 15.79], [-5.423, 9.749, 15.775], [-2.791, 7.092, 15.807], [-2.164, 2.453, 15.863], [-0.12, 4.415, 15.928], [2.222, 4.056, 17.256], [-0.474, 6.75, 17.222], [-3.096, 9.424, 17.149], [0.227, 2.063, 17.212], [-2.446, 4.777, 17.259], [-5.105, 7.417, 17.18], [-0.123, 4.424, 18.631], [-2.776, 7.078, 18.581], [-5.434, 9.74, 18.51], [-2.138, 2.419, 18.569], [-4.777, 5.077, 18.553], [-7.428, 7.738, 18.547], [0.205, 2.085, 19.88], [-2.469, 4.764, 19.978], [-5.077, 7.394, 19.922], [2.203, 4.09, 19.954], [-0.445, 6.77, 20.011], [-3.113, 9.382, 19.856]]}}, {"contact_face": "(100)", "contact_strains_percent": [3.2, 3.2], "area_angstrom2": 80.1, "formula": "Ga20In20P46Ti21Zn49", "electron_barrier_eV": 0.65, "hole_barrier_eV": 1.09, "interface_energy_J_per_m2": 0.43, "k_mesh": [4, 4, 1], "largest_force_eV_per_angstrom": 0.027, "relaxation_settled": true, "thickest_mixed_layer_angstrom": 1.8, "contact_atoms": 70, "contact_atoms_over_3.6_angstrom_from_the_semiconductors": 39, "structure_from_the_learned_potential": {"lattice_angstrom": [[4.002, 8.004, 0.0], [-8.004, 4.002, 0.0], [2.856, -2.831, 37.015]], "species": ["Zn", "Zn", "Zn", "Zn", "Zn", "Zn", "Zn", "Zn", "Zn", "Zn", "Zn", "Ti", "Ti", "P", "Ti", "Zn", "Ti", "Ti", "P", "P", "P", "P", "Zn", "Zn", "In", "In", "In", "In", "In", "P", "P", "P", "P", "P", "Ga", "Ga", "Ga", "Ga", "Ga", "P", "P", "P", "P", "P", "In", "In", "In", "In", "In", "P", "P", "P", "P", "P", "Ga", "Ga", "Ga", "Ga", "Ga", "P", "P", "P", "P", "P", "In", "In", "In", "In", "In", "P", "P", "P", "P", "P", "Ga", "Ga", "Ga", "Ga", "Ga", "P", "P", "P", "P", "P", "In", "In", "In", "In", "In", "P", "P", "P", "P", "P", "Ga", "Ga", "Ga", "Ga", "Ti", "Ga", "P", "P", "P", "P", "P", "P", "Ti", "Ti", "Zn", "Ti", "Ti", "Zn", "Ti", "Zn", "Zn", "Zn", "Zn", "Zn", "Zn", "Zn", "Zn", "Zn", "Zn", "Zn", "Zn", "Zn", "Ti", "Ti", "Ti", "Ti", "Ti", "Zn", "Zn", "Zn", "Zn", "Zn", "Zn", "Zn", "Zn", "Zn", "Zn", "Zn", "Zn", "Zn", "Zn", "Zn", "Ti", "Ti", "Ti", "Ti", "Ti", "Zn", "Zn", "Zn", "Zn", "Zn"], "cartesian_positions_angstrom": [[-5.068, 5.004, -14.682], [-2.214, 4.619, -14.632], [-2.685, 1.863, -14.527], [-4.571, 7.758, -14.52], [0.462, 4.129, -14.503], [-1.511, 10.268, -14.485], [0.108, 1.433, -14.408], [0.999, 7.07, -14.365], [-1.857, 7.476, -14.384], [-4.238, 10.629, -14.355], [-0.537, 5.677, -12.716], [-3.479, 5.854, -12.655], [2.107, 5.01, -12.563], [-3.863, 3.449, -12.487], [-1.487, 3.216, -12.418], [-3.18, 9.438, -12.43], [-6.216, 4.044, -12.406], [-0.219, 9.034, -12.397], [-5.846, 6.506, -12.405], [-0.548, 0.93, -12.102], [1.728, 7.514, -11.983], [-1.902, 7.451, -11.749], [0.532, 3.8, -10.802], [-4.325, 7.747, -10.704], [-2.03, 10.38, -9.995], [-1.938, 5.297, -9.988], [-1.991, 2.184, -9.863], [-6.068, 5.304, -9.807], [2.054, 5.921, -9.808], [-3.972, 6.049, -8.482], [-0.051, 9.986, -8.382], [-0.04, 5.992, -8.368], [0.002, 1.99, -8.275], [-3.939, 10.064, -8.293], [-3.99, 4.01, -7.062], [-3.982, 8.019, -7.048], [-0.002, 0.015, -6.939], [0.035, 4.026, -7.005], [-0.052, 7.997, -7.053], [-5.969, 4.008, -5.71], [2.032, 3.998, -5.724], [1.958, 8.001, -5.724], [-1.995, 4.006, -5.734], [-2.012, 7.999, -5.718], [-2.001, 10.005, -4.164], [-6.003, 6.003, -4.164], [2.001, 6.003, -4.164], [-2.001, 2.001, -4.164], [-2.001, 6.003, -4.164], [0.0, 10.005, -2.616], [-4.002, 6.003, -2.616], [-4.002, 10.005, -2.616], [0.0, 2.001, -2.616], [0.0, 6.003, -2.616], [-4.002, 4.002, -1.308], [-4.002, 8.004, -1.308], [0.0, 0.0, -1.308], [0.0, 4.002, -1.308], [0.0, 8.004, -1.308], [-6.003, 4.002, 0.0], [2.001, 4.002, 0.0], [2.001, 8.004, 0.0], [-2.001, 4.002, 0.0], [-2.001, 8.004, 0.0], [-2.001, 10.005, 1.549], [-6.003, 6.003, 1.549], [2.001, 6.003, 1.549], [-2.001, 2.001, 1.549], [-2.001, 6.003, 1.549], [0.0, 10.005, 3.098], [-4.002, 6.003, 3.098], [-4.002, 10.005, 3.098], [0.0, 2.001, 3.098], [0.0, 6.003, 3.098], [-4.002, 4.002, 4.406], [-4.002, 8.004, 4.406], [0.0, 0.0, 4.406], [0.0, 4.002, 4.406], [0.0, 8.004, 4.406], [-6.0, 4.051, 5.733], [1.992, 3.969, 5.736], [2.022, 7.981, 5.666], [-2.009, 3.964, 5.727], [-2.014, 7.997, 5.736], [2.057, 6.009, 7.218], [-1.92, 1.926, 7.235], [-1.985, 10.046, 7.239], [-2.12, 5.964, 7.257], [-6.12, 6.011, 7.366], [-0.026, 5.918, 8.651], [0.066, 9.855, 8.74], [-3.961, 10.242, 8.777], [-4.099, 6.126, 8.883], [-0.095, 1.926, 9.086], [-0.161, 7.824, 9.947], [-3.963, 8.251, 9.946], [0.088, 4.086, 10.088], [-3.827, 11.878, 10.614], [-2.511, 2.176, 10.719], [-4.22, 5.225, 11.103], [2.086, 4.476, 11.287], [-2.063, 7.864, 11.384], [-1.902, 4.474, 11.451], [1.738, 7.827, 11.473], [-4.668, 2.767, 11.522], [0.582, 1.859, 12.506], [-6.13, 3.967, 12.905], [-0.087, 8.83, 12.981], [-5.337, 6.98, 13.034], [2.394, 6.007, 13.083], [-2.687, 6.312, 13.112], [-2.871, 9.332, 13.188], [-0.578, 3.682, 13.282], [-3.333, 3.54, 13.41], [-1.248, 0.774, 13.472], [-0.151, 6.223, 13.836], [-4.578, 5.31, 15.009], [-3.812, 10.987, 14.994], [-4.216, 8.132, 15.026], [0.707, 1.822, 15.063], [-1.084, 10.493, 15.088], [-1.535, 7.869, 15.142], [1.162, 4.519, 15.156], [-2.262, 2.21, 15.228], [1.448, 7.511, 15.229], [-1.898, 4.906, 15.271], [0.141, 8.982, 17.037], [-6.217, 4.177, 16.943], [-0.547, 3.365, 16.986], [-3.031, 6.591, 16.996], [2.634, 5.784, 16.967], [-0.202, 6.186, 16.973], [-2.648, 9.394, 16.957], [-0.976, 0.593, 16.959], [-3.455, 3.764, 17.004], [-5.755, 6.969, 16.964], [-1.446, 7.766, 18.867], [-3.811, 10.961, 18.834], [-2.192, 2.182, 18.842], [-4.598, 5.379, 18.844], [1.037, 4.608, 18.837], [1.398, 7.375, 18.843], [-5.034, 2.583, 18.832], [0.624, 1.775, 18.821], [-1.799, 4.992, 18.838], [-4.188, 8.194, 18.879], [0.142, 9.0, 20.68], [-6.207, 4.143, 20.669], [-0.547, 3.411, 20.674], [-2.998, 6.58, 20.793], [2.59, 5.78, 20.761], [-0.198, 6.21, 20.704], [-2.607, 9.369, 20.782], [-1.009, 0.564, 20.634], [-3.415, 3.801, 20.686], [-5.767, 7.002, 20.696]]}, "structure_relaxed_in_r2scan": {"lattice_angstrom": [[4.002, 8.004, 0.0], [-8.004, 4.002, 0.0], [2.837, -2.81, 36.99]], "species": ["Zn", "Zn", "Zn", "Zn", "Zn", "Zn", "Zn", "Zn", "Zn", "Zn", "Zn", "Ti", "Ti", "P", "Ti", "Zn", "Ti", "Ti", "P", "P", "P", "P", "Zn", "Zn", "In", "In", "In", "In", "In", "P", "P", "P", "P", "P", "Ga", "Ga", "Ga", "Ga", "Ga", "P", "P", "P", "P", "P", "In", "In", "In", "In", "In", "P", "P", "P", "P", "P", "Ga", "Ga", "Ga", "Ga", "Ga", "P", "P", "P", "P", "P", "In", "In", "In", "In", "In", "P", "P", "P", "P", "P", "Ga", "Ga", "Ga", "Ga", "Ga", "P", "P", "P", "P", "P", "In", "In", "In", "In", "In", "P", "P", "P", "P", "P", "Ga", "Ga", "Ga", "Ga", "Ti", "Ga", "P", "P", "P", "P", "P", "P", "Ti", "Ti", "Zn", "Ti", "Ti", "Zn", "Ti", "Zn", "Zn", "Zn", "Zn", "Zn", "Zn", "Zn", "Zn", "Zn", "Zn", "Zn", "Zn", "Zn", "Ti", "Ti", "Ti", "Ti", "Ti", "Zn", "Zn", "Zn", "Zn", "Zn", "Zn", "Zn", "Zn", "Zn", "Zn", "Zn", "Zn", "Zn", "Zn", "Zn", "Ti", "Ti", "Ti", "Ti", "Ti", "Zn", "Zn", "Zn", "Zn", "Zn"], "cartesian_positions_angstrom": [[-5.053, 4.972, -14.678], [-2.223, 4.583, -14.628], [-2.701, 1.858, -14.518], [-4.588, 7.715, -14.478], [0.475, 4.115, -14.478], [-1.523, 10.25, -14.479], [0.101, 1.417, -14.385], [1.003, 7.032, -14.318], [-1.881, 7.446, -14.359], [-4.234, 10.589, -14.323], [-0.586, 5.69, -12.759], [-3.456, 5.75, -12.615], [2.116, 5.035, -12.556], [-3.866, 3.368, -12.478], [-1.518, 3.196, -12.403], [-3.133, 9.421, -12.42], [-6.188, 4.029, -12.411], [-0.238, 8.968, -12.42], [-5.769, 6.49, -12.395], [-0.467, 0.933, -12.072], [1.79, 7.563, -11.959], [-1.916, 7.429, -11.7], [0.516, 3.845, -10.877], [-4.315, 7.791, -10.746], [-2.01, 10.356, -10.011], [-1.912, 5.252, -9.991], [-2.021, 2.143, -9.864], [-6.066, 5.277, -9.808], [2.03, 5.932, -9.811], [-3.954, 6.053, -8.504], [-0.066, 9.988, -8.361], [-0.049, 5.996, -8.346], [-0.002, 1.984, -8.286], [-3.949, 10.07, -8.304], [-3.994, 4.011, -7.058], [-3.978, 8.022, -7.066], [-0.008, 0.012, -6.948], [0.044, 4.016, -7.011], [-0.06, 8.004, -7.042], [-5.976, 4.011, -5.705], [2.039, 3.998, -5.722], [1.954, 8.002, -5.716], [-1.991, 4.007, -5.733], [-2.022, 8.002, -5.708], [-2.001, 10.005, -4.164], [-6.003, 6.003, -4.164], [2.001, 6.003, -4.164], [-2.001, 2.001, -4.164], [-2.001, 6.003, -4.164], [0.0, 10.005, -2.616], [-4.002, 6.003, -2.616], [-4.002, 10.005, -2.616], [0.0, 2.001, -2.616], [0.0, 6.003, -2.616], [-4.002, 4.002, -1.308], [-4.002, 8.004, -1.308], [0.0, 0.0, -1.308], [0.0, 4.002, -1.308], [0.0, 8.004, -1.308], [-6.003, 4.002, 0.0], [2.001, 4.002, 0.0], [2.001, 8.004, 0.0], [-2.001, 4.002, 0.0], [-2.001, 8.004, 0.0], [-2.001, 10.005, 1.549], [-6.003, 6.003, 1.549], [2.001, 6.003, 1.549], [-2.001, 2.001, 1.549], [-2.001, 6.003, 1.549], [0.0, 10.005, 3.098], [-4.002, 6.003, 3.098], [-4.002, 10.005, 3.098], [0.0, 2.001, 3.098], [0.0, 6.003, 3.098], [-4.002, 4.002, 4.406], [-4.002, 8.004, 4.406], [0.0, 0.0, 4.406], [0.0, 4.002, 4.406], [0.0, 8.004, 4.406], [-5.997, 4.066, 5.72], [1.99, 3.981, 5.732], [2.022, 7.981, 5.66], [-2.007, 3.972, 5.724], [-2.008, 7.995, 5.73], [2.055, 6.018, 7.23], [-1.914, 1.927, 7.236], [-1.96, 10.053, 7.219], [-2.102, 5.965, 7.274], [-6.1, 6.026, 7.366], [-0.013, 5.906, 8.69], [0.076, 9.841, 8.715], [-3.934, 10.26, 8.742], [-4.083, 6.138, 8.88], [-0.074, 1.947, 9.066], [-0.126, 7.831, 9.965], [-3.911, 8.267, 9.911], [0.115, 4.068, 10.149], [-3.771, 11.908, 10.562], [-2.53, 2.199, 10.721], [-4.269, 5.225, 11.1], [2.161, 4.46, 11.261], [-2.045, 7.883, 11.398], [-1.935, 4.48, 11.448], [1.775, 7.849, 11.465], [-4.67, 2.779, 11.525], [0.539, 1.879, 12.533], [-6.137, 3.994, 12.88], [-0.022, 8.826, 12.988], [-5.362, 6.948, 12.998], [2.374, 5.99, 13.081], [-2.706, 6.316, 13.104], [-2.86, 9.329, 13.202], [-0.682, 3.657, 13.294], [-3.408, 3.579, 13.452], [-1.197, 0.691, 13.524], [-0.175, 6.196, 13.813], [-4.619, 5.365, 15.028], [-3.798, 10.968, 15.004], [-4.24, 8.13, 15.012], [0.67, 1.815, 15.088], [-1.104, 10.47, 15.103], [-1.521, 7.843, 15.167], [1.113, 4.523, 15.152], [-2.31, 2.184, 15.19], [1.409, 7.489, 15.235], [-1.931, 4.924, 15.289], [0.138, 8.976, 17.064], [-6.233, 4.181, 16.943], [-0.593, 3.345, 16.987], [-3.059, 6.597, 17.004], [2.629, 5.772, 16.953], [-0.217, 6.174, 16.995], [-2.655, 9.389, 16.972], [-0.992, 0.583, 16.964], [-3.47, 3.767, 17.015], [-5.788, 6.971, 16.952], [-1.484, 7.78, 18.882], [-3.83, 10.956, 18.854], [-2.209, 2.18, 18.855], [-4.607, 5.366, 18.86], [1.026, 4.599, 18.835], [1.399, 7.356, 18.854], [-5.058, 2.59, 18.839], [0.616, 1.778, 18.829], [-1.821, 5.0, 18.847], [-4.214, 8.199, 18.884], [0.104, 9.004, 20.672], [-6.214, 4.137, 20.689], [-0.559, 3.424, 20.679], [-3.009, 6.583, 20.804], [2.566, 5.771, 20.805], [-0.218, 6.201, 20.716], [-2.634, 9.363, 20.815], [-1.023, 0.559, 20.626], [-3.429, 3.792, 20.709], [-5.78, 6.987, 20.696]]}}, {"contact_face": "(111)", "contact_strains_percent": [3.2, -0.7], "area_angstrom2": 80.1, "formula": "Ga20In20P45Ti19Zn52", "electron_barrier_eV": 0.63, "hole_barrier_eV": 1.11, "interface_energy_J_per_m2": 0.51, "rough_electron_barriers_at_the_semiconductors_upper_and_lower_faces_from_the_field_in_its_middle_eV": [0.57, 0.69], "k_mesh": [6, 2, 1], "largest_force_eV_per_angstrom": 0.072, "relaxation_settled": true, "thickest_mixed_layer_angstrom": 2.4, "contact_atoms": 71, "contact_atoms_over_3.6_angstrom_from_the_semiconductors": 44, "structure_from_the_learned_potential": {"lattice_angstrom": [[4.002, 4.002, 0.0], [-12.006, 8.004, 0.0], [-3.878, 4.299, 37.067]], "species": ["Ti", "Zn", "Zn", "Zn", "Zn", "Zn", "Zn", "Zn", "Zn", "Ti", "Zn", "Ti", "Zn", "Zn", "Ti", "Zn", "Zn", "Ti", "Zn", "Zn", "Zn", "P", "Zn", "Ti", "P", "P", "P", "Ti", "In", "In", "In", "In", "In", "P", "P", "P", "P", "P", "Ga", "Ga", "Ga", "Ga", "Ga", "P", "P", "P", "P", "P", "In", "In", "In", "In", "In", "P", "P", "P", "P", "P", "Ga", "Ga", "Ga", "Ga", "Ga", "P", "P", "P", "P", "P", "In", "In", "In", "In", "In", "P", "P", "P", "P", "P", "Ga", "Ga", "Ga", "Ga", "Ga", "P", "P", "P", "P", "P", "In", "In", "In", "In", "In", "P", "P", "P", "P", "P", "Ga", "Ga", "Ga", "Ga", "Ga", "P", "P", "P", "P", "P", "P", "Zn", "Ti", "Zn", "Ti", "Zn", "Ti", "Zn", "Zn", "Zn", "Zn", "Zn", "Ti", "Zn", "Zn", "Zn", "Zn", "Ti", "Zn", "Zn", "Zn", "Zn", "Ti", "Zn", "Zn", "Zn", "Zn", "Ti", "Ti", "Ti", "Zn", "Zn", "Zn", "Zn", "Zn", "Zn", "Zn", "Zn", "Zn", "Ti", "Ti", "Ti", "Zn", "Zn", "Zn", "Zn", "Zn", "Zn"], "cartesian_positions_angstrom": [[-2.252, 1.716, -14.982], [-8.239, 5.845, -15.039], [-6.851, 10.437, -15.016], [0.445, 1.098, -15.024], [-5.553, 5.134, -14.929], [2.46, 3.121, -14.986], [-2.992, 4.399, -14.857], [-0.267, 3.795, -14.906], [-6.251, 7.77, -14.908], [-8.925, 8.46, -14.875], [-0.953, 6.471, -14.796], [-3.586, 7.2, -14.687], [-1.756, 3.092, -12.819], [-8.27, 10.099, -12.847], [1.014, 2.622, -12.813], [0.092, 5.303, -12.722], [3.089, 4.638, -12.772], [-5.61, 9.292, -12.763], [-7.836, 7.42, -12.699], [-5.222, 6.57, -12.66], [-2.643, 5.755, -12.629], [-3.284, 8.776, -12.597], [-10.381, 7.983, -12.462], [-4.959, 3.921, -12.368], [1.462, 4.037, -11.055], [-2.911, 3.943, -10.976], [-6.368, 7.983, -10.872], [-4.065, 8.043, -10.229], [-1.695, 6.175, -10.058], [-6.061, 10.566, -10.081], [-10.029, 9.622, -10.038], [-5.652, 5.485, -9.928], [-1.944, 2.026, -9.577], [-7.962, 5.921, -8.513], [-3.804, 6.156, -8.349], [-8.006, 10.043, -8.462], [0.131, 1.963, -8.25], [-0.03, 5.978, -8.19], [-7.967, 8.048, -7.145], [-3.994, 4.029, -7.004], [-4.044, 8.079, -6.984], [-0.018, -0.054, -7.01], [0.015, 3.966, -6.945], [-9.963, 7.976, -5.776], [-2.009, 8.042, -5.734], [-6.04, 7.998, -5.739], [2.017, 3.993, -5.684], [-2.013, 4.003, -5.702], [-6.003, 10.005, -4.164], [-2.001, 6.003, -4.164], [-6.003, 6.003, -4.164], [2.001, 2.001, -4.164], [-2.001, 2.001, -4.164], [-8.004, 6.003, -2.616], [0.0, 6.003, -2.616], [-4.002, 6.003, -2.616], [-8.004, 10.005, -2.616], [0.0, 2.001, -2.616], [-8.004, 8.004, -1.308], [-4.002, 4.002, -1.308], [-4.002, 8.004, -1.308], [0.0, 0.0, -1.308], [0.0, 4.002, -1.308], [-10.005, 8.004, 0.0], [-2.001, 8.004, 0.0], [-6.003, 8.004, 0.0], [2.001, 4.002, 0.0], [-2.001, 4.002, 0.0], [-6.003, 10.005, 1.549], [-2.001, 6.003, 1.549], [-6.003, 6.003, 1.549], [2.001, 2.001, 1.549], [-2.001, 2.001, 1.549], [-8.004, 6.003, 3.098], [0.0, 6.003, 3.098], [-4.002, 6.003, 3.098], [-8.004, 10.005, 3.098], [0.0, 2.001, 3.098], [-8.004, 8.004, 4.406], [-4.002, 4.002, 4.406], [-4.002, 8.004, 4.406], [0.0, 0.0, 4.406], [0.0, 4.002, 4.406], [-10.001, 8.024, 5.736], [-2.001, 8.006, 5.694], [-5.998, 8.065, 5.717], [1.994, 3.945, 5.736], [-2.0, 3.949, 5.71], [-2.02, 5.98, 7.184], [-5.996, 6.036, 7.182], [-1.995, 1.94, 7.259], [-5.98, 10.059, 7.304], [1.979, 1.974, 7.352], [-0.048, 5.954, 8.746], [-4.008, 6.014, 8.736], [-7.915, 6.038, 8.818], [-7.981, 10.049, 8.887], [-0.066, 1.904, 8.928], [-4.068, 3.983, 9.954], [-7.664, 8.037, 10.081], [-3.854, 7.988, 10.048], [-0.204, 3.996, 10.076], [3.721, 3.938, 10.334], [-2.218, 4.063, 11.378], [-5.694, 8.27, 11.451], [-1.92, 7.838, 11.446], [1.65, 3.723, 11.497], [-8.92, 8.104, 12.095], [-11.01, 7.743, 12.498], [-2.055, 5.948, 12.982], [-4.025, 3.958, 13.027], [0.459, 5.179, 13.203], [-5.381, 9.79, 13.316], [-4.64, 6.773, 13.255], [1.262, 2.198, 13.337], [2.901, 4.67, 13.43], [-1.296, 3.141, 13.366], [-6.689, 4.924, 13.389], [-7.115, 7.412, 13.486], [-8.131, 9.786, 13.532], [-7.52, 11.564, 15.337], [-3.532, 5.565, 15.319], [-2.901, 2.848, 15.395], [-1.518, 7.565, 15.392], [-4.212, 8.25, 15.446], [-0.92, 4.882, 15.417], [-6.795, 8.932, 15.593], [1.692, 4.101, 15.558], [-0.237, 2.174, 15.594], [-9.545, 9.496, 15.652], [-6.202, 6.227, 15.594], [-8.86, 6.917, 15.699], [-5.071, 5.042, 17.697], [0.226, 3.727, 17.714], [-6.425, 10.429, 17.791], [-3.08, 7.034, 17.611], [-1.787, 1.716, 17.728], [-8.394, 8.436, 17.855], [-5.726, 7.76, 17.766], [-0.419, 6.407, 17.622], [0.901, 1.02, 17.746], [-7.75, 5.722, 17.779], [-2.418, 4.379, 17.639], [2.959, 3.08, 17.696], [-1.911, 5.898, 19.867], [-0.599, 0.56, 19.957], [-7.279, 7.236, 19.981], [-3.912, 3.884, 19.866], [1.429, 2.568, 19.908], [-5.284, 9.25, 20.01], [-6.61, 4.527, 19.883], [-1.251, 3.265, 19.883], [-7.91, 9.969, 20.039], [-4.583, 6.57, 19.898], [0.718, 5.217, 19.921], [-9.961, 7.903, 20.024]]}, "structure_relaxed_in_r2scan": {"lattice_angstrom": [[4.002, 4.002, 0.0], [-12.006, 8.004, 0.0], [-3.869, 4.322, 37.041]], "species": ["Ti", "Zn", "Zn", "Zn", "Zn", "Zn", "Zn", "Zn", "Zn", "Ti", "Zn", "Ti", "Zn", "Zn", "Ti", "Zn", "Zn", "Ti", "Zn", "Zn", "Zn", "P", "Zn", "Ti", "P", "P", "P", "Ti", "In", "In", "In", "In", "In", "P", "P", "P", "P", "P", "Ga", "Ga", "Ga", "Ga", "Ga", "P", "P", "P", "P", "P", "In", "In", "In", "In", "In", "P", "P", "P", "P", "P", "Ga", "Ga", "Ga", "Ga", "Ga", "P", "P", "P", "P", "P", "In", "In", "In", "In", "In", "P", "P", "P", "P", "P", "Ga", "Ga", "Ga", "Ga", "Ga", "P", "P", "P", "P", "P", "In", "In", "In", "In", "In", "P", "P", "P", "P", "P", "Ga", "Ga", "Ga", "Ga", "Ga", "P", "P", "P", "P", "P", "P", "Zn", "Ti", "Zn", "Ti", "Zn", "Ti", "Zn", "Zn", "Zn", "Zn", "Zn", "Ti", "Zn", "Zn", "Zn", "Zn", "Ti", "Zn", "Zn", "Zn", "Zn", "Ti", "Zn", "Zn", "Zn", "Zn", "Ti", "Ti", "Ti", "Zn", "Zn", "Zn", "Zn", "Zn", "Zn", "Zn", "Zn", "Zn", "Ti", "Ti", "Ti", "Zn", "Zn", "Zn", "Zn", "Zn", "Zn"], "cartesian_positions_angstrom": [[-2.246, 1.723, -14.953], [-8.267, 5.856, -15.046], [-6.868, 10.435, -14.996], [0.447, 1.123, -14.991], [-5.563, 5.117, -14.943], [2.459, 3.124, -14.964], [-3.007, 4.397, -14.859], [-0.277, 3.794, -14.902], [-6.278, 7.755, -14.918], [-8.94, 8.457, -14.872], [-0.974, 6.44, -14.793], [-3.597, 7.178, -14.705], [-1.801, 3.125, -12.809], [-8.299, 10.063, -12.806], [0.977, 2.63, -12.786], [0.104, 5.343, -12.71], [3.026, 4.609, -12.729], [-5.627, 9.294, -12.774], [-7.856, 7.407, -12.679], [-5.228, 6.584, -12.647], [-2.658, 5.757, -12.619], [-3.283, 8.73, -12.674], [-10.416, 7.999, -12.486], [-4.971, 3.95, -12.367], [1.366, 4.032, -11.007], [-2.909, 3.968, -10.936], [-6.375, 7.987, -10.856], [-4.033, 8.072, -10.312], [-1.666, 6.173, -10.063], [-6.05, 10.604, -10.11], [-10.033, 9.623, -10.04], [-5.624, 5.496, -9.94], [-1.926, 2.031, -9.602], [-7.953, 5.907, -8.52], [-3.785, 6.146, -8.341], [-7.994, 10.04, -8.462], [0.129, 1.954, -8.235], [-0.008, 5.982, -8.176], [-7.956, 8.03, -7.162], [-3.986, 4.043, -7.01], [-4.04, 8.068, -6.999], [-0.01, -0.066, -7.01], [0.014, 3.96, -6.952], [-9.954, 7.979, -5.764], [-2.004, 8.04, -5.72], [-6.032, 8.002, -5.731], [2.017, 3.993, -5.677], [-2.005, 4.002, -5.688], [-6.003, 10.005, -4.164], [-2.001, 6.003, -4.164], [-6.003, 6.003, -4.164], [2.001, 2.001, -4.164], [-2.001, 2.001, -4.164], [-8.004, 6.003, -2.616], [0.0, 6.003, -2.616], [-4.002, 6.003, -2.616], [-8.004, 10.005, -2.616], [0.0, 2.001, -2.616], [-8.004, 8.004, -1.308], [-4.002, 4.002, -1.308], [-4.002, 8.004, -1.308], [0.0, 0.0, -1.308], [0.0, 4.002, -1.308], [-10.005, 8.004, 0.0], [-2.001, 8.004, 0.0], [-6.003, 8.004, 0.0], [2.001, 4.002, 0.0], [-2.001, 4.002, 0.0], [-6.003, 10.005, 1.549], [-2.001, 6.003, 1.549], [-6.003, 6.003, 1.549], [2.001, 2.001, 1.549], [-2.001, 2.001, 1.549], [-8.004, 6.003, 3.098], [0.0, 6.003, 3.098], [-4.002, 6.003, 3.098], [-8.004, 10.005, 3.098], [0.0, 2.001, 3.098], [-8.004, 8.004, 4.406], [-4.002, 4.002, 4.406], [-4.002, 8.004, 4.406], [0.0, 0.0, 4.406], [0.0, 4.002, 4.406], [-10.002, 8.023, 5.733], [-2.005, 8.01, 5.688], [-6.001, 8.065, 5.713], [1.994, 3.946, 5.73], [-2.0, 3.948, 5.702], [-2.026, 5.978, 7.184], [-6.007, 6.036, 7.197], [-1.994, 1.939, 7.27], [-5.982, 10.056, 7.32], [1.982, 1.974, 7.361], [-0.056, 5.962, 8.738], [-4.011, 5.996, 8.731], [-7.924, 6.022, 8.83], [-7.982, 10.035, 8.898], [-0.061, 1.914, 8.924], [-4.084, 3.977, 9.978], [-7.652, 8.014, 10.12], [-3.85, 7.962, 10.066], [-0.219, 4.005, 10.079], [3.706, 3.945, 10.341], [-2.225, 4.059, 11.37], [-5.679, 8.224, 11.461], [-1.929, 7.825, 11.458], [1.628, 3.785, 11.491], [-8.945, 8.129, 12.103], [-11.029, 7.733, 12.492], [-2.037, 5.93, 12.99], [-4.011, 3.957, 13.037], [0.491, 5.206, 13.228], [-5.385, 9.788, 13.314], [-4.644, 6.766, 13.281], [1.288, 2.185, 13.295], [2.924, 4.719, 13.426], [-1.285, 3.184, 13.376], [-6.703, 4.907, 13.395], [-7.123, 7.4, 13.472], [-8.11, 9.778, 13.523], [-7.527, 11.581, 15.31], [-3.524, 5.58, 15.343], [-2.888, 2.86, 15.404], [-1.506, 7.582, 15.403], [-4.214, 8.237, 15.435], [-0.899, 4.92, 15.405], [-6.801, 8.925, 15.586], [1.715, 4.111, 15.538], [-0.213, 2.196, 15.581], [-9.541, 9.502, 15.649], [-6.224, 6.232, 15.608], [-8.863, 6.892, 15.703], [-5.054, 5.034, 17.687], [0.243, 3.723, 17.686], [-6.427, 10.422, 17.773], [-3.071, 7.047, 17.613], [-1.761, 1.719, 17.721], [-8.388, 8.422, 17.846], [-5.717, 7.752, 17.768], [-0.406, 6.409, 17.64], [0.907, 1.018, 17.719], [-7.752, 5.714, 17.785], [-2.406, 4.392, 17.645], [2.956, 3.083, 17.678], [-1.917, 5.928, 19.87], [-0.593, 0.558, 19.944], [-7.272, 7.246, 19.971], [-3.902, 3.904, 19.876], [1.426, 2.561, 19.883], [-5.289, 9.251, 19.993], [-6.594, 4.551, 19.875], [-1.241, 3.287, 19.857], [-7.912, 9.966, 20.018], [-4.58, 6.583, 19.881], [0.713, 5.224, 19.892], [-9.965, 7.898, 20.008]]}}], "notes_on_the_results": {"notes": ["in cells 1, 2, 3 and 4 the two interfaces together are rich in the semiconductor's anions, as the search could choose among a face's endings and add atoms; a real contact with fewer to draw on could have another barrier", "in 3 of its 4 cells the two crystals have mixed, so the interface isn't abrupt: the barrier there is that of the mixed layer found, and not of the contact's own crystal and face, and the interface energy includes the heat of that reaction, as far as this thin cell and short search let it go", "the search could add or remove atoms at the chemical potentials given, as if from a reservoir, and the interface energy includes what that gained; had the two crystals been their only source, with pure elements left over or the alloy's proportions shifted, the same cells would give 0.73 J/m², or less if those elements reacted in turn", "along (001) this ordered alloy is a stack of pure planes, and the search tried only three of each face's four endings, so which parent compound's layer meets the contact, and a surplus of up to a plane, may come from that limit or from only a slight preference"]}, "run_times": ["structure search with the learned potential PET-MAD, 4 runs (122 to 156 atoms): 755 to 1,001 s each on 16 vCPUs (AMD EPYC).", "r²SCAN relaxation in our DFT code, 4 runs (122 to 156 atoms): 106 to 417 s each on 16 vCPUs (Intel Xeon).", "r²SCAN single point in our DFT code (124 atoms): 1,192 s on 16 vCPUs (Intel Xeon).", "r²SCAN single point in our DFT code, 3 runs (122 to 156 atoms): 137 to 589 s each on 16 vCPUs (Intel Xeon)."]}